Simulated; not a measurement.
{"series": "Na through graphene with no defect, under biaxial tension", "what_changes": "the strain", "about": "These values are gathered from the members' own records, and the series may have further members that aren't given here. A pair of members is compared in the methods that have both. The methods disagree on it if two put it in opposite orders, each by more than any stated margin, and it's otherwise too close to tell if one is within that margin. Signs are counted likewise. A percentage is null where the mean size is within the margin. Agreement between methods doesn't show that they're right.", "quantities": [{"quantity": "the barrier for one neutral atom to pass through, from where it lands on the upper face (0 where it falls into the opening; a low one can hide a deep trap, as it leaves out the energy to get away), in eV", "methods_and_checks": ["Plane-wave PAW DFT in our DFT code, on a neutral, free-standing sheet. r²SCAN+rVV10 (in TaS₂ and NbS₂, rev-vdW-DF2) relaxed the minima and paths, which the learned potential PET-MAD-S 1.6 proposed, and the other functionals are single points at its structures. The barriers are unchecked, as we found no measured one for a metal's passage through a known opening. Against related measurements, mostly on supported sheets or bulk crystals, r²SCAN+rVV10 missed two of our marks. Taking a top under the free atom's energy plus 0.3 eV as passable, it gave 4 of 5 reported outcomes (3 of them inferred with DFT's help), but not the only one that was blocked, Au at bilayer silica. For K on graphene it gave a binding 46% (0.46 eV) stronger, and a height just over 7% lower, than those on graphite, against marks of 25% and 7%. It met our marks on 6 bond lengths in graphene's holes (1.2% off on average; 4 are EXAFS fits of N-doped carbon powders) and on adatoms' sites and magnetism (5 of 6 right, but not Co's site). The search can miss a lower path or minimum. A second one, with other random starts and twice the effort, moved 5 of 58 random cases' barriers by over 0.1 eV: one down by 0.4 eV (53%), and four up by 8 to 14%. Another learned potential led DFT to a barrier over 0.1 eV lower in 2 of 27 (by 4 to 5%), and to such a deeper minimum in 1 of 28 (by 7% of its binding). Cells about twice as large moved 10 barriers by 0.05 eV on average (1.5% of their mean, but 45% of the smallest), and their binding energies by up to 7%, though the cases that depend most on the k-mesh weren't among them. In 4 cases VASP, on the same structures, differed by up to 0.02 eV in the barrier (at most 8%) and up to 0.13 eV in the binding energy (29% of that one)."], "members": [{"member": "0%", "note": "The finer k-mesh moved r²SCAN+rVV10's binding energy from 0.71 to 0.92 eV, so it probably depends on the cell's size too.", "r²SCAN+rVV10": 13.24, "HSE06+rVV10": 13.88, "rev-vdW-DF2": 12.62, "RPBE": 12.27}, {"member": "2%", "note": "The finer k-mesh moved r²SCAN+rVV10's binding energy from 0.93 to 1.13 eV, so it probably depends on the cell's size too.", "r²SCAN+rVV10": 13.2, "HSE06+rVV10": 13.66, "rev-vdW-DF2": 12.81, "RPBE": 12.72}, {"member": "4%", "r²SCAN+rVV10": 12.31, "HSE06+rVV10": 12.63, "rev-vdW-DF2": 12.09, "RPBE": 12.15}, {"member": "6%", "r²SCAN+rVV10": 10.86, "HSE06+rVV10": 11.03, "rev-vdW-DF2": 10.82, "RPBE": 10.99}], "agreement": {"margin": 0.1, "all methods": {"on_each_member's_sign": {"agree": 4, "disagree": 0}, "on_each_pair's_order": {"agree": 5, "disagree": 1}}, "HSE06+rVV10 against r²SCAN+rVV10": {"on_each_member's_sign": {"agree": 4, "disagree": 0}, "on_each_pair's_order": {"agree": 5, "disagree": 0, "too_close_to_tell": 1}, "mean_difference": 0.398, "mean_absolute_difference_as_percent_of_the_mean_size": 3.2, "mean_absolute_difference_in_changes_between_members_as_percent_of_their_mean_size": 19.3}, "rev-vdW-DF2 against r²SCAN+rVV10": {"on_each_member's_sign": {"agree": 4, "disagree": 0}, "on_each_pair's_order": {"agree": 5, "disagree": 0, "too_close_to_tell": 1}, "mean_difference": -0.317, "mean_absolute_difference_as_percent_of_the_mean_size": 2.6, "mean_absolute_difference_in_changes_between_members_as_percent_of_their_mean_size": 23.8}, "RPBE against r²SCAN+rVV10": {"on_each_member's_sign": {"agree": 4, "disagree": 0}, "on_each_pair's_order": {"agree": 5, "disagree": 0, "too_close_to_tell": 1}, "mean_difference": -0.37, "mean_absolute_difference_as_percent_of_the_mean_size": 3.5, "mean_absolute_difference_in_changes_between_members_as_percent_of_their_mean_size": 45.1}}}, {"quantity": "the atom's binding energy in the deepest minimum that was found at the opening with the sheet's atoms in their places, from the free atom (positive where it binds), in eV", "methods_and_checks": ["Plane-wave PAW DFT in our DFT code, on a neutral, free-standing sheet. r²SCAN+rVV10 (in TaS₂ and NbS₂, rev-vdW-DF2) relaxed the minima and paths, which the learned potential PET-MAD-S 1.6 proposed, and the other functionals are single points at its structures. The barriers are unchecked, as we found no measured one for a metal's passage through a known opening. Against related measurements, mostly on supported sheets or bulk crystals, r²SCAN+rVV10 missed two of our marks. Taking a top under the free atom's energy plus 0.3 eV as passable, it gave 4 of 5 reported outcomes (3 of them inferred with DFT's help), but not the only one that was blocked, Au at bilayer silica. For K on graphene it gave a binding 46% (0.46 eV) stronger, and a height just over 7% lower, than those on graphite, against marks of 25% and 7%. It met our marks on 6 bond lengths in graphene's holes (1.2% off on average; 4 are EXAFS fits of N-doped carbon powders) and on adatoms' sites and magnetism (5 of 6 right, but not Co's site). The search can miss a lower path or minimum. A second one, with other random starts and twice the effort, moved 5 of 58 random cases' barriers by over 0.1 eV: one down by 0.4 eV (53%), and four up by 8 to 14%. Another learned potential led DFT to a barrier over 0.1 eV lower in 2 of 27 (by 4 to 5%), and to such a deeper minimum in 1 of 28 (by 7% of its binding). Cells about twice as large moved 10 barriers by 0.05 eV on average (1.5% of their mean, but 45% of the smallest), and their binding energies by up to 7%, though the cases that depend most on the k-mesh weren't among them. In 4 cases VASP, on the same structures, differed by up to 0.02 eV in the barrier (at most 8%) and up to 0.13 eV in the binding energy (29% of that one)."], "members": [{"member": "0%", "note": "The finer k-mesh moved r²SCAN+rVV10's binding energy from 0.71 to 0.92 eV, so it probably depends on the cell's size too.", "r²SCAN+rVV10": 0.92, "HSE06+rVV10": 0.8, "rev-vdW-DF2": 0.71, "RPBE": 0.44}, {"member": "2%", "note": "The finer k-mesh moved r²SCAN+rVV10's binding energy from 0.93 to 1.13 eV, so it probably depends on the cell's size too.", "r²SCAN+rVV10": 1.13, "HSE06+rVV10": 1.0, "rev-vdW-DF2": 0.91, "RPBE": 0.64}, {"member": "4%", "r²SCAN+rVV10": 1.32, "HSE06+rVV10": 1.19, "rev-vdW-DF2": 1.09, "RPBE": 0.83}, {"member": "6%", "r²SCAN+rVV10": 1.5, "HSE06+rVV10": 1.36, "rev-vdW-DF2": 1.26, "RPBE": 1.0}], "agreement": {"margin": 0.1, "all methods": {"on_each_member's_sign": {"agree": 4, "disagree": 0}, "on_each_pair's_order": {"agree": 6, "disagree": 0}}, "HSE06+rVV10 against r²SCAN+rVV10": {"on_each_member's_sign": {"agree": 4, "disagree": 0}, "on_each_pair's_order": {"agree": 6, "disagree": 0}, "mean_difference": -0.13, "mean_absolute_difference_as_percent_of_the_mean_size": 10.7, "mean_absolute_difference_in_changes_between_members_as_percent_of_their_mean_size": 3.1}, "rev-vdW-DF2 against r²SCAN+rVV10": {"on_each_member's_sign": {"agree": 4, "disagree": 0}, "on_each_pair's_order": {"agree": 6, "disagree": 0}, "mean_difference": -0.225, "mean_absolute_difference_as_percent_of_the_mean_size": 18.5, "mean_absolute_difference_in_changes_between_members_as_percent_of_their_mean_size": 5.2}, "RPBE against r²SCAN+rVV10": {"on_each_member's_sign": {"agree": 4, "disagree": 0}, "on_each_pair's_order": {"agree": 6, "disagree": 0}, "mean_difference": -0.49, "mean_absolute_difference_as_percent_of_the_mean_size": 40.2, "mean_absolute_difference_in_changes_between_members_as_percent_of_their_mean_size": 3.1}}}]}